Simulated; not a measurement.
{"formula": "InAlN2", "space_group": "I-42d", "property": "lattice thermal conductivity", "of": {"temperature_K": 600}, "method": {"name": "the phonons' Boltzmann equation with three-phonon, four-phonon and isotope scattering, and wave-like tunnelling between branches, on forces from r²SCAN", "program": "The DFT code, phono3py 4.13 and FourPhonon 1.3, with our own scripts for the force constants", "known_error": "In our test of r²SCAN near 300 K on 44 crystals that are bonded in three dimensions, it lay typically 13% above single crystals' measured values and 50% above polycrystals', and one in ten was off by a factor of 2."}, "notes": ["In and Al are ordered here on sites with like surroundings, over which a real sample may mix them at random. The conductivity is the ordered model's. Scattering by disorder is left out, so the disordered alloy's may be several times lower, above all where it mixes unlike masses.", "The conductivity is a mean over directions, for the perfect lattice as it is at 0 K, whether or not that survives to this temperature.", "The force constants were fitted to the forces in 140 randomly displaced supercells, with Born charges found by perturbation theory with r²SCAN.", "The strongest bonds set the cubic forces' share, which says little of a loosely held atom.", "The carriers' medians are weighted by the heat that each mode carries, and that of the free path needn't be the product of the other two. These medians follow whichever modes still carry the heat, so more scattering can raise them.", "Branches are counted from the lowest at each wavevector.", "The phonons' mesh has 1,210 wavevectors, and a listed mode's share of the heat is that of all its equivalent wavevectors together. The modes nearest Γ also stand for the longer waves that the mesh misses, so their shares, and those of the lowest frequencies, depend on the mesh.", "Tunnelling between branches is in the conductivity, and is left out of the shares of the heat and of the medians.", "The grains' walls are taken to scatter every phonon. The values by axis within one grain have the bulk crystal's tunnelling.", "Wavevectors q are in the reciprocal axes of the conventional cell.", "The remaining notes are on the crystal's structure and ground state.", "The gap in r²SCAN is typically 20 to 30% too narrow, by our tests."], "values": {"conductivity_W_per_m_K": 22, "conductivity_by_axis_W_per_m_K": {"a": 23, "b": 23, "c": 20}, "isotopically_pure_conductivity_W_per_m_K": 22, "conductivity_in_100_nm_grains_W_per_m_K": 9.4, "conductivity_by_axis_within_one_100_nm_grain_W_per_m_K": {"a": 9.6, "b": 9.6, "c": 9.0}, "frequency_below_which_heat_is_carried_in_100_nm_grains_cm-1": {"50%": 96, "90%": 319}, "percent_of_heat_by_the_lowest_three_branches_in_100_nm_grains": 72, "lattice_thermal_diffusivity_mm2_per_s": 7.5, "isochoric_heat_capacity_MJ_per_m3_K": 2.93, "heat_carriers": {"median_free_path_nm": 140, "median_speed_km_per_s": 3.9, "median_lifetime_ps": 36, "percent_of_heat_capacity_that_carries_half_the_heat": 0.63}, "frequency_below_which_heat_is_carried_cm-1": {"50%": 70, "90%": 154}, "percent_of_heat_by_frequency_cm-1": {"0 to 50": 28, "50 to 100": 48, "100 to 150": 13, "150 to 200": 4, "200 to 250": 0, "250 to 300": 1, "300 to 350": 2, "over 350": 3}, "percent_of_heat_by_branch": {"1": 35, "2": 25, "3": 28, "4": 2, "5": 2, "6": 2, "7 to 24": 7}, "modes_that_carry_the_most_heat": [{"branch": 1, "at": "q = (1/11, 0, 0)", "equivalent_wavevectors": 4, "frequency_cm-1": 28, "speed_km_per_s": 4.4, "lifetime_ps": 330, "percent_of_heat": 6.7}, {"branch": 3, "at": "q = (1/11, 0, 1/5)", "equivalent_wavevectors": 8, "frequency_cm-1": 70, "speed_km_per_s": 6.6, "lifetime_ps": 66, "percent_of_heat": 5.8}, {"branch": 3, "at": "q = (1/11, 0, 0)", "equivalent_wavevectors": 4, "frequency_cm-1": 43, "speed_km_per_s": 6.5, "lifetime_ps": 100, "percent_of_heat": 4.8}, {"branch": 3, "at": "q = (1/11, 1/11, 0)", "equivalent_wavevectors": 4, "frequency_cm-1": 66, "speed_km_per_s": 6.9, "lifetime_ps": 91, "percent_of_heat": 4.1}, {"branch": 2, "at": "q = (1/11, 0, 0)", "equivalent_wavevectors": 4, "frequency_cm-1": 30, "speed_km_per_s": 4.5, "lifetime_ps": 140, "percent_of_heat": 3.0}, {"branch": 3, "at": "q = (0, 0, 1/5)", "equivalent_wavevectors": 2, "frequency_cm-1": 47, "speed_km_per_s": 6.2, "lifetime_ps": 80, "percent_of_heat": 1.9}, {"branch": 2, "at": "q = (2/11, 1/11, 1/5)", "equivalent_wavevectors": 16, "frequency_cm-1": 61, "speed_km_per_s": 3.8, "lifetime_ps": 43, "percent_of_heat": 1.8}, {"branch": 1, "at": "q = (1/11, 0, 1/5)", "equivalent_wavevectors": 8, "frequency_cm-1": 28, "speed_km_per_s": 2.9, "lifetime_ps": 97, "percent_of_heat": 1.6}], "heat_capacity_weighted_anharmonic_linewidth_percent_of_frequency": 0.89, "cubic_forces_at_classical_thermal_displacements_percent_of_harmonic": 20, "four_phonon_percent_of_heat_carrying_phonons_scattering": 6, "tunnelling_percent_of_conductivity": 1}, "structure": {"cell": {"a": 4.707, "c": 9.184}, "sites": [["In", "4a", 0, 0, 0], ["Al", "4b", 0, 0, 0.5], ["N", "8d", 0.2985, 0.25, 0.125]], "relaxed_in": "r²SCAN", "starting_structure": "a calculated one from the Alexandria database"}, "ground_state": {"method": "r²SCAN", "program": "dft", "energy_above_hull_meV_per_atom": 35, "magnetic_order": "none"}, "notes_on_the_results": {"notes": ["The conductivity would be 6% higher without four-phonon scattering, and unchanged in the relaxation-time approximation.", "Our own correction for the longest sound waves, which phono3py's mesh samples poorly, gives 15% of the conductivity.", "By the fitted force constants, the lowest optical mode at Γ is 152 cm⁻¹, moving the atoms mostly perpendicular to c, with 92% of its kinetic energy on In; and the lowest mode of the waves that double the cell, at q = (1/2, 1/2, 0), is 98 cm⁻¹, with 91% of its kinetic energy on In.", "A separate calculation of its harmonic spectrum, by frozen waves, found no imaginary mode at its own wavevectors.", "The remaining notes are on the crystal's structure and ground state.", "Another structure of this formula, one from the Materials Project in space group Pna2_1, lies 22 meV per atom below the crystal."]}, "run_times": {"this_property": ["Drawing of randomly displaced supercells: 2 s on 4 vCPUs (AMD EPYC).", "r²SCAN single point, 134 runs: from 9 s (24 atoms, 18 k-points) to 33 s (40 atoms, 12 k-points) on 4 vCPUs (AMD EPYC), summing to 40 min.", "r²SCAN single point, 10 runs: from 7 s (24 atoms, 48 k-points) to 16 s (40 atoms, 16 k-points) on 16 vCPUs, summing to 1.7 min.", "r²SCAN DFPT permittivity and Born charges with their ground state (8 atoms, 128 k-points, further k-points of its own for the field's response): 26 s on 4 vCPUs (AMD EPYC).", "phono3py and FourPhonon, phonon Boltzmann transport with three-phonon scattering and randomly sampled four-phonon processes, after a fit of force constants to given forces (8 atoms, 1,210 three-phonon q-points): 2.6 min on 16 vCPUs (AMD EPYC).", "Together these used 3.8 vCPU-hours."]}}